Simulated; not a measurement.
{"series": "F–S pairs in conductors", "what_changes": "the host", "about": "These values are gathered from the members' own records, and the series may have further members that aren't given here. A pair of members is compared in the methods that have both. The methods disagree on it if two put it in opposite orders, each by more than any stated margin, and it's otherwise too close to tell if one is within that margin. Signs are counted likewise. A percentage is null where the mean size is within the margin. Agreement between methods doesn't show that they're right.", "quantities": [{"quantity": "the greatest binding energy among the forms calculated, positive where the two attract, in eV", "methods_and_checks": ["Plane-wave PAW DFT in VASP 6.6.1, at 0 K and with no zero-point energy, in one periodic supercell of the ideal crystal. The learned potential PET-MAD proposed starts, and r²SCAN relaxed them. PBEsol and RPBE are single points on those structures, scaled to each one's own volume, and might themselves prefer others. All three share r²SCAN's corrections for a denser k-mesh and for elastic images. Against five measured pairs of substitutional metals in Cu and Ag, r²SCAN's mean error is 0.03 eV (29%), and it missed our mark on their differences, so close members may be out of order. It binds six measured pairs with interstitial guests in Nb and Ta 8 to 80% too weakly, which met our mark for two interstitials, and missed it for an interstitial with a substitutional guest. Compounds haven't been checked. In three tests in Al and Cu, a larger cell moved r²SCAN's values by 0.001 to 0.08 eV (2 to 60%)."], "members": [{"member": "Cu, with F (in place of Cu) and S (in place of Cu)", "note": "r²SCAN's are 2.91 Å apart. Its own record lists doubts.", "r²SCAN": 0.492, "PBEsol": 0.424, "RPBE": 0.388}, {"member": "Mo, with F (off-centre in a vacancy of Mo) and S (in place of Mo)", "note": "r²SCAN's are 2.67 Å apart. Its own record lists doubts.", "r²SCAN": 1.281, "PBEsol": 1.109, "RPBE": 1.119}, {"member": "Ru, with F (off-centre in a vacancy of Ru) and S (in place of Ru)", "note": "r²SCAN's are 2.58 Å apart. Its own record lists doubts.", "r²SCAN": 1.414, "PBEsol": 1.353, "RPBE": 1.332}], "agreement": {"margin": 0.02, "all methods": {"on_each_member's_sign": {"agree": 3, "disagree": 0}, "on_each_pair's_order": {"agree": 3, "disagree": 0}}, "PBEsol against r²SCAN": {"on_each_member's_sign": {"agree": 3, "disagree": 0}, "on_each_pair's_order": {"agree": 3, "disagree": 0}, "mean_difference": -0.1, "mean_absolute_difference_as_percent_of_the_mean_size": 9.4, "mean_absolute_difference_in_changes_between_members_as_percent_of_their_mean_size": 12.0}, "RPBE against r²SCAN": {"on_each_member's_sign": {"agree": 3, "disagree": 0}, "on_each_pair's_order": {"agree": 3, "disagree": 0}, "mean_difference": -0.116, "mean_absolute_difference_as_percent_of_the_mean_size": 10.9, "mean_absolute_difference_in_changes_between_members_as_percent_of_their_mean_size": 8.7}}}, {"quantity": "the binding energy of the closest form calculated (r²SCAN's lowest of any within 0.15 Å of the least distance), positive where the two attract, in eV", "methods_and_checks": ["Plane-wave PAW DFT in VASP 6.6.1, at 0 K and with no zero-point energy, in one periodic supercell of the ideal crystal. The learned potential PET-MAD proposed starts, and r²SCAN relaxed them. PBEsol and RPBE are single points on those structures, scaled to each one's own volume, and might themselves prefer others. All three share r²SCAN's corrections for a denser k-mesh and for elastic images. Against five measured pairs of substitutional metals in Cu and Ag, r²SCAN's mean error is 0.03 eV (29%), and it missed our mark on their differences, so close members may be out of order. It binds six measured pairs with interstitial guests in Nb and Ta 8 to 80% too weakly, which met our mark for two interstitials, and missed it for an interstitial with a substitutional guest. Compounds haven't been checked. In three tests in Al and Cu, a larger cell moved r²SCAN's values by 0.001 to 0.08 eV (2 to 60%)."], "members": [{"member": "Cu, with F (in place of Cu) and S (in place of Cu)", "note": "r²SCAN's are 2.91 Å apart. Its own record lists doubts.", "r²SCAN": 0.492, "PBEsol": 0.424, "RPBE": 0.388}, {"member": "Mo, with F (off-centre in a vacancy of Mo) and S (in place of Mo)", "note": "r²SCAN's are 2.67 Å apart. Its own record lists doubts.", "r²SCAN": 1.281, "PBEsol": 1.109, "RPBE": 1.119}, {"member": "Ru, with F (off-centre in a vacancy of Ru) and S (in place of Ru)", "note": "r²SCAN's are 2.58 Å apart. Its own record lists doubts.", "r²SCAN": 1.414, "PBEsol": 1.353, "RPBE": 1.332}], "agreement": {"margin": 0.02, "all methods": {"on_each_member's_sign": {"agree": 3, "disagree": 0}, "on_each_pair's_order": {"agree": 3, "disagree": 0}}, "PBEsol against r²SCAN": {"on_each_member's_sign": {"agree": 3, "disagree": 0}, "on_each_pair's_order": {"agree": 3, "disagree": 0}, "mean_difference": -0.1, "mean_absolute_difference_as_percent_of_the_mean_size": 9.4, "mean_absolute_difference_in_changes_between_members_as_percent_of_their_mean_size": 12.0}, "RPBE against r²SCAN": {"on_each_member's_sign": {"agree": 3, "disagree": 0}, "on_each_pair's_order": {"agree": 3, "disagree": 0}, "mean_difference": -0.116, "mean_absolute_difference_as_percent_of_the_mean_size": 10.9, "mean_absolute_difference_in_changes_between_members_as_percent_of_their_mean_size": 8.7}}}]}